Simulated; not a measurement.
{"material": "amorphous SiO₂/largely crystalline HfO₂ with an oxide layer of 75% Lu and 25% Sn", "family": "dipole layers between amorphous silica and largely crystalline hafnia", "design": {"dopant": "Sn", "codopant": "Lu", "share": 75}, "added_cations_1e14_per_cm2": {"Lu": 5.44, "Sn": 1.81}, "method": "Learned potentials made this structure. NEP89 quenched the two films, and PET-MAD relaxed them, and then, with every mass set to 25 u, melted the middle of the stack at 5000 K, held it at 3200 K for 4.5 ps, cooled it to 1400 K in 9 ps and then to 100 K, and relaxed it. r²SCAN at 500 eV (PAW, Γ point, dipole correction) then relaxed it for up to 12 steps, towards 0.12 eV/Å. Atoms tagged 0 stayed where the potentials put them, and those tagged 2 moved as one body. The undoped stacks' and crystalline oxides' values were calculated beforehand in the DFT code, with the same PAW files. A threshold shift is the vacuum step of a blank, which is the same stack with a layer of HfO₂, less this stack's.", "check_against_measurements": "This method missed its check: for six elements, differences between mean shifts were 0.32 V off, where 0.25 was allowed and predicting no change gives 0.44. That supports a large change's direction, and not its size. The other quantities are unchecked. No measured shift was compared for Lu. No measured shift was compared for Sn.", "limits": "There is no silicon channel, gate metal or fixed charge, and the layer was put at the interface by hand. The potentials have no explicit long-range electrostatics. PET-MAD's energies favour large dipoles more than r²SCAN's do, so it probably exaggerates differences between layers. The slab's free faces can set its gap. The melt's height is fixed by an assumed volume for each oxide, which the added thickness mostly repeats.", "note": "This is one small glass. Its step scatters from glass to glass by 0.6 to 1.2 V, depending on the layer, so only the mean of many is a prediction. A state's shares are as the DFT code divides it among the atoms, and another division would give other shares.", "zero_of_the_shifts": "The blank only adds HfO₂ to HfO₂, which should shift nothing, yet its vacuum step lies 0.26 ± 0.05 V from that of the stack with no layer, for an unknown cause. So the zero of these shifts is unsure by about that much, and those from the blank were mostly more negative than the measured ones.", "threshold_shift_of_all_cells_V": {"mean": -0.332, "standard_error": 0.072, "cells": 120, "mean_from_the_stack_with_no_layer": -0.061}, "r2SCAN": {"vacuum_step_hafnia_less_silica_eV": -1.396, "slab_gap_eV": 2.995, "highest_filled_state_shares": {"O": 0.82, "Si": 0.01, "Hf": 0.0, "Lu": 0.16, "Sn": 0.0}, "lowest_empty_state_shares": {"O": 0.57, "Si": 0.03, "Hf": 0.02, "Lu": 0.03, "Sn": 0.36}, "threshold_shift_V": -0.019, "largest_force_left_eV_per_angstrom": 0.088, "dopants": {"Lu": {"effective_coordination_number": 4.9, "oxygen_bond_angstrom": 2.173, "share_of_its_oxygens_on_Si": 0.48, "share_of_its_oxygens_on_Hf": 0.52}, "Sn": {"effective_coordination_number": 4.3, "oxygen_bond_angstrom": 2.007, "share_of_its_oxygens_on_Si": 0.38, "share_of_its_oxygens_on_Hf": 0.38}}, "Si_O_Si_bridges": 40, "oxygens_on_one_Si": 16, "O_O_bonds": 0}, "structure_from_the_learned_potentials": {"cell_angstrom": [10.5, 10.5, 29.0], "elements": "O O O O O Si Si O Si Si Si O Si Si O O O Si O Si Si O O Si Si Si O O O O O Si O O O O O O O O Si O O O Si O O O O O O O O Si O O O Si Si O Si Si Si O Si O Si O O O O O Hf O O O Hf O Hf O O O O O O O Hf O O O Hf Hf O O O O Hf O O O O O O Hf Hf O Hf O Hf O O Hf O O Hf Hf O O Hf O Hf O Hf O Hf O Hf O O Hf O Hf O O Hf O O O O O O O Hf Hf O O O O Lu O O Lu Lu O Lu O Sn O O O O Lu Sn Lu O", "tags": "101011000000111100101101001100010011001110100001010111001011010010110110211222221212112212212221212111111112222111222112211211122212121221211211111111111111111111111", "positions_angstrom": [[7.726, 8.056, 11.918], [6.463, 9.793, 5.342], [9.036, 5.866, 12.654], [7.145, 3.904, 5.722], [4.713, 2.508, 11.363], [9.344, 0.718, 9.099], [5.062, 9.721, 6.18], [4.737, 3.018, 6.266], [2.286, 0.317, 6.259], [1.471, 7.931, 7.528], [6.609, 5.971, 8.615], [3.157, 4.156, 7.996], [2.25, 5.214, 12.06], [9.688, 4.536, 12.023], [1.313, 8.181, 9.139], [2.465, 6.609, 12.789], [5.326, 6.929, 8.24], [5.747, 4.28, 6.457], [5.214, 7.412, 11.847], [3.699, 2.698, 7.455], [0.474, 8.805, 10.389], [8.982, 0.487, 12.905], [3.79, 0.089, 5.623], [4.192, 2.846, 12.895], [8.681, 3.822, 6.29], [6.807, 9.943, 8.609], [9.921, 9.914, 9.806], [7.795, 2.29, 15.046], [4.597, 8.189, 6.07], [6.177, 4.528, 8.008], [0.676, 4.201, 8.634], [3.822, 1.788, 10.161], [8.748, 3.639, 7.91], [8.982, 10.395, 5.402], [0.796, 4.492, 12.318], [6.828, 6.257, 10.178], [1.889, 9.407, 6.971], [8.011, 6.479, 7.894], [9.79, 2.105, 9.812], [7.688, 0.707, 9.15], [2.165, 4.105, 9.295], [4.516, 2.015, 8.674], [3.087, 1.757, 13.517], [9.978, 0.842, 7.619], [9.97, 1.032, 6.003], [5.452, 10.163, 7.719], [8.366, 7.775, 5.58], [2.418, 2.667, 10.039], [2.732, 6.909, 7.276], [1.228, 9.442, 11.651], [0.962, 0.732, 5.395], [9.716, 8.061, 13.655], [3.579, 0.325, 10.728], [9.16, 7.432, 12.273], [9.45, 2.54, 5.643], [2.49, 1.681, 7.133], [5.258, 9.855, 16.123], [7.912, 9.303, 5.921], [5.494, 9.311, 14.586], [6.45, 8.953, 9.857], [9.066, 6.73, 6.634], [6.482, 7.699, 10.931], [4.341, 6.862, 6.931], [4.889, 5.607, 6.026], [3.874, 4.182, 16.257], [9.337, 5.275, 5.952], [9.759, 3.602, 9.172], [4.528, 5.575, 15.79], [0.046, 7.358, 6.964], [2.436, 5.233, 10.428], [9.308, 4.481, 10.454], [7.828, 9.237, 7.554], [9.42, 9.55, 22.118], [3.968, 7.841, 18.056], [6.192, 0.101, 13.89], [0.032, 0.8, 21.839], [6.751, 7.8, 23.209], [5.6, 2.55, 23.649], [4.16, 2.548, 22.129], [2.792, 9.542, 23.591], [9.128, 9.505, 19.91], [0.347, 6.05, 23.654], [5.538, 2.817, 13.763], [5.6, 6.053, 23.649], [9.084, 4.28, 17.936], [9.18, 2.609, 19.938], [6.752, 4.301, 23.214], [2.79, 6.045, 23.602], [3.892, 9.526, 19.975], [0.033, 4.298, 21.842], [9.417, 2.55, 22.121], [2.486, 7.848, 19.482], [2.754, 0.798, 21.644], [5.28, 4.298, 21.833], [2.791, 2.541, 23.607], [1.414, 9.66, 19.454], [9.418, 6.05, 22.117], [3.719, 4.418, 17.927], [0.348, 2.548, 23.658], [9.214, 9.34, 15.944], [6.686, 2.537, 19.876], [3.87, 2.657, 19.991], [6.504, 7.677, 17.612], [5.228, 2.567, 18.486], [10.453, 6.031, 18.408], [6.521, 1.043, 17.829], [7.942, 7.672, 16.053], [5.281, 7.796, 21.823], [4.163, 6.046, 22.128], [2.757, 7.786, 21.643], [8.039, 2.554, 23.586], [7.765, 7.83, 19.525], [9.301, 0.903, 18.041], [3.906, 6.006, 19.911], [1.5, 7.796, 23.228], [1.498, 4.295, 23.234], [8.008, 4.3, 21.63], [6.275, 4.322, 18.081], [5.173, 6.095, 18.255], [8.007, 0.804, 21.629], [6.748, 0.801, 23.212], [6.602, 6.154, 19.718], [2.528, 0.812, 19.488], [8.039, 9.551, 23.579], [2.429, 4.332, 19.569], [1.358, 2.498, 19.644], [7.894, 0.839, 19.472], [2.755, 4.288, 21.65], [0.349, 9.548, 23.656], [4.164, 9.546, 22.12], [9.03, 7.638, 17.933], [1.5, 0.796, 23.23], [10.118, 7.55, 10.983], [0.036, 7.801, 21.834], [7.772, 4.304, 19.516], [5.6, 9.55, 23.642], [8.04, 6.054, 23.581], [1.475, 1.159, 17.388], [8.01, 7.798, 21.627], [2.546, 3.682, 15.504], [8.576, 5.934, 15.698], [5.278, 0.8, 21.827], [10.43, 2.622, 18.131], [5.115, 9.568, 18.187], [8.974, 3.419, 12.948], [1.091, 4.411, 18.006], [6.633, 9.553, 19.51], [1.35, 6.073, 19.907], [10.341, 9.488, 17.973], [4.779, 2.827, 16.424], [10.494, 2.757, 15.93], [6.072, 1.406, 15.664], [4.379, 6.72, 13.604], [1.266, 0.149, 14.479], [8.997, 3.948, 15.106], [3.506, 4.35, 12.773], [1.716, 1.868, 15.446], [6.387, 7.948, 14.712], [9.14, 6.035, 19.979], [4.071, 8.892, 13.914], [1.116, 7.618, 17.917], [7.467, 1.844, 12.991], [9.921, 9.934, 14.156], [2.86, 10.205, 12.59], [4.03, 0.807, 18.167]]}, "structure_after_r2SCAN": {"cell_angstrom": [10.5, 10.5, 29.0], "elements": "O O O O O Si Si O Si Si Si O Si Si O O O Si O Si Si O O Si Si Si O O O O O Si O O O O O O O O Si O O O Si O O O O O O O O Si O O O Si Si O Si Si Si O Si O Si O O O O O Hf O O O Hf O Hf O O O O O O O Hf O O O Hf Hf O O O O Hf O O O O O O Hf Hf O Hf O Hf O O Hf O O Hf Hf O O Hf O Hf O Hf O Hf O Hf O O Hf O Hf O O Hf O O O O O O O Hf Hf O O O O Lu O O Lu Lu O Lu O Sn O O O O Lu Sn Lu O", "tags": "101011000000111100101101001100010011001110100001010111001011010010110110211222221212112212212221212111111112222111222112211211122212121221211211111111111111111111111", "positions_angstrom": [[7.644, 7.899, 11.942], [6.463, 9.793, 5.342], [9.215, 5.886, 12.738], [7.145, 3.904, 5.722], [4.784, 2.591, 11.263], [9.303, 0.762, 9.086], [5.062, 9.721, 6.18], [4.737, 3.018, 6.266], [2.286, 0.317, 6.259], [1.471, 7.931, 7.528], [6.609, 5.971, 8.615], [3.157, 4.156, 7.996], [2.225, 5.426, 11.867], [9.769, 4.601, 11.897], [1.28, 8.231, 9.15], [2.274, 6.813, 12.626], [5.326, 6.929, 8.24], [5.747, 4.28, 6.457], [5.084, 7.518, 11.662], [3.699, 2.698, 7.455], [0.396, 8.854, 10.373], [8.708, 0.513, 12.371], [3.79, 0.089, 5.623], [4.25, 3.186, 12.706], [8.681, 3.822, 6.29], [6.807, 9.943, 8.609], [9.838, 9.919, 9.753], [7.766, 2.473, 14.69], [4.597, 8.189, 6.07], [6.177, 4.528, 8.008], [0.676, 4.201, 8.634], [3.81, 1.886, 10.132], [8.748, 3.639, 7.91], [8.982, 10.395, 5.402], [0.876, 4.519, 12.116], [6.801, 6.223, 10.179], [1.889, 9.407, 6.971], [8.011, 6.479, 7.894], [9.755, 2.149, 9.814], [7.65, 0.754, 9.108], [2.163, 4.2, 9.264], [4.516, 2.015, 8.674], [3.162, 2.139, 13.426], [9.978, 0.842, 7.619], [9.97, 1.032, 6.003], [5.452, 10.163, 7.719], [8.366, 7.775, 5.58], [2.449, 2.825, 10.1], [2.732, 6.909, 7.276], [1.009, 9.601, 11.688], [0.962, 0.732, 5.395], [9.536, 8.283, 13.632], [3.462, 0.44, 10.656], [9.129, 7.454, 12.296], [9.45, 2.54, 5.643], [2.49, 1.681, 7.133], [5.089, 10.39, 15.741], [7.912, 9.303, 5.921], [5.324, 9.758, 14.255], [6.513, 8.957, 9.852], [9.066, 6.73, 6.634], [6.443, 7.683, 10.88], [4.341, 6.862, 6.931], [4.889, 5.607, 6.026], [3.775, 4.738, 15.892], [9.337, 5.275, 5.952], [9.755, 3.639, 9.155], [4.451, 6.134, 15.451], [0.046, 7.358, 6.964], [2.399, 5.46, 10.242], [9.304, 4.632, 10.353], [7.828, 9.237, 7.554], [9.332, 10.192, 21.656], [3.894, 8.453, 17.617], [5.917, 0.534, 13.457], [-0.055, 1.442, 21.377], [6.664, 8.441, 22.747], [5.512, 3.192, 23.186], [4.073, 3.19, 21.667], [2.704, 10.183, 23.129], [9.062, 10.121, 19.432], [0.26, 6.692, 23.192], [5.623, 3.324, 13.502], [5.513, 6.695, 23.186], [8.991, 4.86, 17.462], [9.106, 3.25, 19.492], [6.664, 4.942, 22.752], [2.703, 6.686, 23.14], [3.808, 10.155, 19.527], [-0.054, 4.94, 21.38], [9.329, 3.192, 21.659], [2.404, 8.472, 19.015], [2.667, 1.44, 21.181], [5.192, 4.94, 21.37], [2.704, 3.182, 23.145], [1.339, 10.278, 18.993], [9.331, 6.692, 21.655], [3.635, 5.005, 17.529], [0.26, 3.189, 23.196], [9.144, 9.953, 15.503], [6.619, 3.156, 19.438], [3.783, 3.284, 19.552], [6.446, 8.324, 17.207], [5.155, 3.173, 18.079], [10.397, 6.66, 17.945], [6.415, 1.605, 17.429], [7.902, 8.199, 15.587], [5.194, 8.438, 21.361], [4.075, 6.688, 21.666], [2.67, 8.428, 21.181], [7.951, 3.196, 23.124], [7.706, 8.45, 19.049], [9.21, 1.535, 17.602], [3.824, 6.634, 19.462], [1.412, 8.437, 22.766], [1.411, 4.937, 22.772], [7.92, 4.942, 21.167], [6.187, 4.937, 17.662], [5.111, 6.725, 17.827], [7.92, 1.446, 21.167], [6.661, 1.442, 22.75], [6.533, 6.782, 19.28], [2.44, 1.43, 19.029], [7.951, 10.192, 23.117], [2.336, 4.957, 19.133], [1.28, 3.115, 19.196], [7.809, 1.444, 19.023], [2.668, 4.93, 21.188], [0.261, 10.19, 23.193], [4.077, 10.188, 21.658], [8.976, 8.224, 17.443], [1.413, 1.438, 22.768], [10.076, 7.592, 11.002], [-0.052, 8.442, 21.372], [7.698, 4.93, 19.056], [5.512, 10.192, 23.18], [7.952, 6.696, 23.119], [1.371, 1.723, 16.954], [7.922, 8.44, 21.165], [2.46, 4.262, 15.117], [8.22, 6.373, 15.328], [5.19, 1.442, 21.365], [10.341, 3.242, 17.709], [5.046, 10.178, 17.798], [9.014, 3.458, 12.708], [1.011, 5.03, 17.569], [6.562, 10.165, 19.119], [1.265, 6.715, 19.451], [10.267, 10.126, 17.489], [4.728, 3.433, 16.022], [10.412, 3.382, 15.523], [5.912, 1.894, 15.265], [4.187, 7.093, 13.444], [1.071, 0.748, 14.043], [8.723, 4.349, 14.775], [3.555, 4.646, 12.481], [1.611, 2.446, 15.053], [6.258, 8.449, 14.384], [9.07, 6.658, 19.508], [3.882, 9.245, 13.679], [1.058, 8.238, 17.439], [7.37, 2.048, 12.599], [9.869, 10.262, 13.662], [2.662, 10.562, 12.512], [3.943, 1.428, 17.72]]}, "run_times": ["melt and quench of 2 cells with the learned potential PET-MAD, 64 runs (165 atoms): 3,863 to 7,156 s each on 4 vCPUs (AMD EPYC).", "r²SCAN relaxation, 128 runs (165 atoms): 141 to 1,082 s each on 16 vCPUs (AMD EPYC, Intel Xeon).", "HSE06 single point, 4 runs (165 atoms): 471 to 678 s each on 16 vCPUs (AMD EPYC)."]}